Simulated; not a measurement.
{"formula": "Ta2O5", "space_group": "C2/c", "property": "point defect", "of": {"defect": "Fe on Ta's site"}, "method": {"name": "HSE06 supercell at one k-point, with the atoms relaxed from where r²SCAN left them after a search in PBEsol, and corrected for its size", "program": "VASP 6.6.1, with our DFT code for the band gap and the permittivities, and pydefect 0.10.1 for the correction", "known_error": "Twelve levels of V to Ni in five semiconductors, none an oxide or halide, lay 0.2 eV too near the valence band on average and up to 0.75; those tests had no relaxation in the hybrid."}, "notes": ["Charges from +1 to −4 were calculated, in a supercell of 70 atoms whose images lie 9.7 Å apart. There, at one mean-value k-point, away from Γ, VASP relaxed 62 defect structures with PBEsol, and then, with r²SCAN, the best at each charge that the defect held. A relaxation stops, often at its first step in the second functional, once it is predicted to gain under 4 meV more in the first or 8 meV in the second, and that gain is counted. One that runs out of steps may have up to 50 meV left. The size correction (after Kumagai and Oba) uses a static permittivity of 20 to 47 by axis.", "Where Fe has a partly filled d or f shell, its levels are less sure, since its starting structures and spins are r²SCAN's, and a hybrid too can misplace such a shell.", "Only the nearest neighbours are listed, so longer bonds may be left out.", "In such a compound of Ta, HSE06's gap may be too wide as well as too narrow, and the levels' depths err with it.", "The remaining notes are on the crystal's structure and ground state.", "In a wide-gap oxide of Ti, V, Nb, Ta, Mo or W, the gap in r²SCAN is typically 0 to 15% below the measured edge of absorption, by our tests."], "caution": "Some of these results are doubtful; see the notes after them.", "structure": {"cell": {"a": 12.82, "b": 4.867, "c": 5.534, "beta": 103.83}, "sites": [["Ta", "8f", 0.1403, 0.2463, 0.2653], ["O", "4e", 0, 0.1032, 0.25], ["O", "8f", 0.1103, 0.4452, 0.975], ["O", "8f", 0.2049, 0.0707, 0.6276]], "relaxed_in": "r²SCAN", "starting_structure": "a calculated one from the Open Quantum Materials Database"}, "values": {"host_band_gap_eV": 4.7, "stable_charges": [1, -1, -2, -3], "further_charges_may_be_stable": true, "transition_levels": [{"charges": "+1/-1", "above_valence_band_eV": 0.88, "below_conduction_band_eV": 3.82}, {"charges": "-1/-2", "above_valence_band_eV": 0.9, "below_conduction_band_eV": 3.8}, {"charges": "-2/-3", "above_valence_band_eV": 3.67, "below_conduction_band_eV": 1.03}], "capture_of_a_carrier": {"charge_before": -3, "captures": "hole", "zero_phonon_line_eV": 3.67, "relaxation_energy_eV": 0.86, "mean_phonon_energy_meV": 92, "huang_rhys_factor": 9.4, "classical_barrier_to_nonradiative_capture_eV": 2.3, "emission_peak_if_radiative_eV": 2.81, "emission_width_at_300_K_eV": 0.68}}, "ground_state": {"method": "r²SCAN", "program": "our DFT code", "energy_above_hull_meV_per_atom": 0, "magnetic_order": "none"}, "notes_on_the_results": {"notes": ["VASP then relaxed the perfect cell and five of the defect's structures in HSE06, on the same lattice. The perfect cell's atoms moved by up to 0.04 Å, which gained 0.08 eV, and the defect's structures were given the same moves beforehand. The valence-band top is the perfect cell's highest level, moved by r²SCAN's step from its k-point to the true top. The gap of 4.70 eV is HSE06's by our DFT code on r²SCAN's structure, plus the 0.01 eV by which relaxing widened it at the cell's k-point. These values leave out spin–orbit coupling, which narrows the ground state's gap by 0.04 eV.", "With r²SCAN, VASP also ran the states that are stable or nearly so in a larger supercell, of 168 atoms whose images lie 12.8 Å apart, but not every run there finished and came to rest. So they all keep the first cell's energies.", "As the Fermi level rises through the gap, the defect's charge goes from +1 to −1, then −2, then −3. (+1/−1) lies 0.88 eV above the valence-band top and 3.82 eV below the conduction-band bottom. It takes more than one electron at once, but there the charge 0 lies 0.00 eV higher, so near that a negative U isn't shown. (−1/−2) lies 0.90 eV above the valence-band top and 3.80 eV below the conduction-band bottom. (−2/−3) lies 3.67 eV above the valence-band top and 1.03 eV below the conduction-band bottom.", "Counting from the valence-band top, the study from r²SCAN's energies, in HSE06's gap of 4.69 eV on r²SCAN's structure, has (+1/0) at 0.90 eV; (0/−1) at 1.62 eV; (−1/−2) at 1.62 eV; (−2/−3) at 3.82 eV.", "At a charge of −3, with four unpaired electrons and 94% of the atoms' spin on one Fe, it has 6 O at 1.99 to 2.26 Å, where Ta had 6 O at 1.83 to 2.15 Å. At a charge of −2, with five unpaired electrons and 87% of the atoms' spin on one Fe, it has 6 O at 1.86 to 2.20 Å, where Ta had 6 O at 1.83 to 2.15 Å. At a charge of −1, with four unpaired electrons and 88% of the atoms' spin on one Fe, it has 6 O at 1.71 to 2.09 Å, where Ta had 6 O at 1.83 to 2.15 Å. At a charge of +1, with four unpaired electrons and 60% of the atoms' spin on one Fe, it has 6 O at 1.67 to 2.01 Å, where Ta had 6 O at 1.83 to 2.15 Å.", "The defect's own relaxation in HSE06 gained 0.06 eV at +1, 0.05 eV at 0, 0.02 eV at −1, 0.02 eV at −2 and 0.10 eV at −3.", "At a charge of −3 the defect can capture a hole from the valence-band top, which frees 3.67 eV. The atoms then move, by 1.5 amu^½ Å in mass-weighted distance, and give 0.86 eV to phonons, so the emission peaks at 2.81 eV. Of that relaxation, 0.33 eV is the correction for the cell's size, mostly for the ions' polarisation beyond it. The motion and its forces are only those within the cell. By the forces that set off that motion, the phonons' mean energy is 92 meV, and so the Huang–Rhys factor is 9.4. That makes the band 0.66 eV wide at half its height in the cold, and 0.68 eV at 300 K. The two states' parabolas cross 2.3 eV up, which is the classical barrier to capture without light. Any error in HSE06's gap passes into these energies. Stiff modes rule the phonons' mean energy, so the Huang–Rhys factor is a lower bound. This isn't the light of a transition within Fe's own d or f shells, which wasn't calculated. In our one test, HSE06 put the emission of C in GaN 0.6 eV too low."]}, "run_times": {"this_property": ["Our DFT code, r²SCAN single point (14 atoms, 60 k-points): 4 s on 4 vCPUs (AMD EPYC).", "Our DFT code, HSE06 single point with band energies (14 atoms, 36 k-points, bands at 7 k-points): 61 s on 16 vCPUs (AMD EPYC).", "Our DFT code, r²SCAN single point with band energies (14 atoms, 120 k-points, bands at 4 k-points): 8 s on 4 vCPUs (AMD EPYC).", "Our DFT code, r²SCAN DFPT Γ-point phonons, permittivity and Born charges with their ground state (14 atoms, 60 k-points, 60-point k-mesh for the density and further k-points of its own for the field's response): 23 s on 16 vCPUs (AMD EPYC).", "pydefect, finite-size charge corrections, 73 runs: 1 to 3 s each on 4 vCPUs (AMD EPYC), summing to 2.5 min.", "Its runs, timed or not, include those on the perfect crystal, and the semilocal search for the defect's structures."]}}